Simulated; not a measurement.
{"series": "The Al vacancy on OsAl (CsCl type)", "what_changes": "the face", "about": "These values are gathered from the members' own records, and the series may have further members that aren't given here. A pair of members is compared in the methods that have both. The methods disagree on it if two put it in opposite orders, each by more than any stated margin, and it's otherwise too close to tell if one is within that margin. Signs are counted likewise. A percentage is null where the mean size is within the margin. Agreement between methods doesn't show that they're right.", "quantities": [{"quantity": "its migration barrier in the easiest direction, in eV", "methods_and_checks": ["Plane-wave DFT, on the structures of each member's meta-GGA, which began from a learned potential's search. PBEsol and RPBE are single points. A migration barrier is the highest saddle of the lowest route found on which the defect advances without end, over the lowest form that has the same atoms, which needn't lie on that route. The faces are bare and relaxed, and are ideal cuts unless a note says otherwise. A plane's energy here is the mean of an ideal cut's two sides, so a single face of another plane can be lower. This method missed its lab check. The main method differed from 11 measured barriers of a metal's own adatom, on faces of Al, Cu, Ir, Rh and W, by 22% on average (9 too high), and gave no value for 1 more. Our limit for passing is 20%. Vacancies, formation energies and compounds' faces are unchecked."], "members": [{"member": "(100)", "note": "Its cell has 112 sites.", "r²SCAN": 1.53, "PBEsol": 1.4, "RPBE": 1.31}, {"member": "(111)", "note": "Its cell has 176 sites. In r²SCAN the Al vacancy on (111) rests at 0 K as Os vacancy and Os on Al's site, which is 0.98 eV lower, and its barrier counts from there. From the route's own lowest form its barrier is 1.02 eV in r²SCAN. In r²SCAN the Al adatom on (111) forms for under 0.15 eV, so in equilibrium this face wouldn't stay as it was cut. In r²SCAN the Al vacancy on (111) forms for under 0.15 eV, so in equilibrium this face wouldn't stay as it was cut. In r²SCAN the Os adatom on (111) forms for under 0.15 eV, so in equilibrium this face wouldn't stay as it was cut. In r²SCAN the Os vacancy on (111) forms for under 0.15 eV, so in equilibrium this face wouldn't stay as it was cut.", "r²SCAN": 2.0, "PBEsol": 1.88, "RPBE": 1.79}], "agreement": {"margin": 0.05, "all methods": {"on_each_member's_sign": {"agree": 2, "disagree": 0}, "on_each_pair's_order": {"agree": 1, "disagree": 0}}, "PBEsol against r²SCAN": {"on_each_member's_sign": {"agree": 2, "disagree": 0}, "on_each_pair's_order": {"agree": 1, "disagree": 0}, "mean_difference": -0.125, "mean_absolute_difference_as_percent_of_the_mean_size": 7.1, "mean_absolute_difference_in_changes_between_members_as_percent_of_their_mean_size": 2.1}, "RPBE against r²SCAN": {"on_each_member's_sign": {"agree": 2, "disagree": 0}, "on_each_pair's_order": {"agree": 1, "disagree": 0}, "mean_difference": -0.215, "mean_absolute_difference_as_percent_of_the_mean_size": 12.2, "mean_absolute_difference_in_changes_between_members_as_percent_of_their_mean_size": 2.1}}}, {"quantity": "its activation energy in the easiest direction, with its effective formation from the bulk at the exact composition, in eV", "methods_and_checks": ["Plane-wave DFT, on the structures of each member's meta-GGA, which began from a learned potential's search. PBEsol and RPBE are single points. A migration barrier is the highest saddle of the lowest route found on which the defect advances without end, over the lowest form that has the same atoms, which needn't lie on that route. The faces are bare and relaxed, and are ideal cuts unless a note says otherwise. A plane's energy here is the mean of an ideal cut's two sides, so a single face of another plane can be lower. This method missed its lab check. The main method differed from 11 measured barriers of a metal's own adatom, on faces of Al, Cu, Ir, Rh and W, by 22% on average (9 too high), and gave no value for 1 more. Our limit for passing is 20%. Vacancies, formation energies and compounds' faces are unchecked."], "members": [{"member": "(100)", "note": "Its cell has 112 sites. Among the single defects, which set the chemical potentials: The search found other magnetic states, lower by up to 0.22 eV in r²SCAN and 0.08 eV in RPBE. Their energies are used, but their structures weren't relaxed again. r²SCAN tends to overstate metals' magnetism.", "r²SCAN": 2.78, "PBEsol": 2.55, "RPBE": 2.31}, {"member": "(111)", "note": "Its cell has 176 sites. In r²SCAN the Al vacancy on (111) rests at 0 K as Os vacancy and Os on Al's site, which is 0.98 eV lower, and its barrier counts from there. From the route's own lowest form its barrier is 1.02 eV in r²SCAN. In r²SCAN the Al adatom on (111) forms for under 0.15 eV, so in equilibrium this face wouldn't stay as it was cut. In r²SCAN the Al vacancy on (111) forms for under 0.15 eV, so in equilibrium this face wouldn't stay as it was cut. In r²SCAN the Os adatom on (111) forms for under 0.15 eV, so in equilibrium this face wouldn't stay as it was cut. In r²SCAN the Os vacancy on (111) forms for under 0.15 eV, so in equilibrium this face wouldn't stay as it was cut. Among the single defects, which set the chemical potentials: The search found other magnetic states, lower by up to 0.22 eV in r²SCAN and 0.08 eV in RPBE. Their energies are used, but their structures weren't relaxed again. r²SCAN tends to overstate metals' magnetism.", "PBEsol": 2.15}]}]}